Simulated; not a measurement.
{"property": "core-level binding energies and their shifts (XPS)", "surface": "hydroxylated monoclinic ZrO₂(001), with 7.5 bridging OH per nm²", "species": "What this step leaves on the surface.", "step": "First ligand exchange, on hydroxylated monoclinic ZrO₂(001), with 7.5 bridging OH per nm²: SiMe₃(NMe₂) binds at O–H and loses NMe₂ as HNMe₂", "equation": "O–H* + SiMe₃(NMe₂) → O–SiMe₃* + HNMe₂", "notation": "A star marks what is bound to the surface. Me is methyl and NMe₂ is dimethylamido.", "molecules": ["SiMe₃(NMe₂), (dimethylamino)trimethylsilane (DMATMS)", "HNMe₂, dimethylamine"], "structure_from": "r²SCAN+rVV10 in our DFT code relaxed it, after a search with a learned potential. In that functional the step's energy is -1.06 eV, where a negative one is downhill. That doesn't show that the step occurs, and the product may have lower forms.", "series": ["Core levels after a step on several surfaces: SiMe₃(NMe₂) binds at X–H and loses NMe₂ as HNMe₂, changing the surface"], "slab": "The slab was cut from the bulk crystal, with 4 trilayers, of which the lowest is held. Water was split on it, at places that were sought with the learned potential PET-MAD and ranked in r²SCAN+rVV10. Its back has the same ending, which is held too. Here its cell has 72 O, 32 Zr, 24 H, Si and 3 C in all, on 1.07 nm², which makes 0.93 of the added species per nm².", "definition": "A binding energy is the energy that takes one electron out of that atom's core shell, with the other electrons relaxed and the nuclei held, as in the main line of an X-ray photoelectron spectrum (XPS). It counts from the clean face's vacuum level, with the substrate's own lines held where they are on the clean face, as spectra are aligned in practice. A measured spectrum counts from the sample's Fermi level, and so lies several eV lower, so it's the distances between the lines here, the substrate's included, that compare with one. A shift is this line less the other, so that a positive one is a higher binding energy. Its initial-state part is the change in the depth of the shell's Kohn–Sham level without a hole, and its final-state part is the rest, which is negative where the hole is better screened. Satellites, multiplets and vibrations are left out.", "method": "Plane-wave PAW DFT in VASP 6.6.1, in r²SCAN, HSE06 and PBEsol, all on that one structure, with a cutoff of 450 eV, real-space projectors, Gaussian smearing of 0.05 eV, the Γ point, and the Coulomb kernel cut off across the vacuum. The PAW files are O, Zr_sv, H, Si_GW and C. Each energy is the difference of two self-consistent total energies, with and without the hole (ΔSCF). The hole is spherical and has no spin, and the rest of the core is frozen. The runs have no spin. The electron leaves the slab. Our own classical correction turns the thin slab, with a hole in every cell, into a thick solid with one hole. It treats the hole as a charge in a layered dielectric (after Komsa and Pasquarello, Phys. Rev. Lett. 110, 095505, 2013), whose permittivity is the slab's own answer to a field in r²SCAN. With a hole the bands' fillings are held, with few or no empty bands, so VASP's warnings of too few bands and of their order are expected. The energy is minimised until a step gains under 3 meV, or for at most 16 steps (twice, if those still gain over 30), in PBEsol from the ground state's orbitals, and then in each other functional from the last one's. That aims at the state which grows out of the ground state, though where the hole pulls an empty level down, electrons can drift into it. Charges are Bader's, from critic2, and count the hole's own. They're only a rough guide to a shift, since a hole makes its atom's basin swell, and the border between two atoms of one element moves easily. So a species' gain of Bader electrons overstates what the hole draws from the slab, most of all where its atom is bonded to the surface. A bond here is a distance within about 0.4 Å of the sum of two covalent radii. For H that is 0.3 Å, so a line's fragment may be named without an H that bridges to the surface.", "scale": "The calculation gives only differences, so each functional is made to match one measured line of each element, which no shift depends on: Si 2p3/2 at 107.1 eV in SiH4 gas (our estimate from the 107.3 eV that Ozaki et al., 2016 give for Si 2p, which we take for the doublet's centre); C 1s at 290.84 eV in CH4 gas (as given by Wang and Chong, 2025); O 1s at 539.9 eV in H2O gas (as given by Ozaki et al., 2016); Zr 3d5/2 at 178.8 eV from the Fermi level in zirconium (as given by the X-Ray Data Booklet), with HSE06 made to match r²SCAN on ZrCl4 gas instead. ", "known_errors": "Our lab check was on OH, water and small molecules on oxides, half of them on TiO₂. r²SCAN missed 14 measured shifts between two lines of one element in one sample by 0.30 eV on average, or 11% of their mean size (HSE06 by 0.31 eV and PBEsol by 0.29 eV), and by 1.1 at most, and had the right sign in 14 of the 14 of 0.2 eV or more. It missed 4 distances between lines of unlike elements by 0.34 eV on average, or 0.16% (HSE06 by 0.26 eV and PBEsol by 0.53 eV), and by 0.5 at most. That met our own marks. It had no case like this one, with such a species on this sort of substrate, so these values' errors may be larger. The scale of Zr is set in a metallic crystal, and carries over to other materials less well. On such scales r²SCAN's binding energies of gases were off from measurements by -0.1 to +0.1 eV for Sn, -1.2 to -0.3 eV for Ti, -1.1 to -0.3 eV for Cr, +0.3 to +0.4 eV for Fe and +0.2 to +0.9 eV for Co (at most 0.3%), and no other element was tested. A distance between such a line and another element's has that error too, and shifts between like compounds should be surer. On the molecules by which we chose the PAW files, r²SCAN's shifts differed on average from those of all-electron PySCF, whose whole core relaxes, by 0.18 eV for Si (7%; 6 molecules; 0.11 eV in the final-state part alone), 0.05 eV for C (1%; 10 molecules; 0.03 eV in the final-state part alone), 0.03 eV for O (2%; 8 molecules; 0.05 eV in the final-state part alone) and 0.05 eV for Zr (2%; 4 molecules; 0.05 eV in the final-state part alone). In tests on a few insulators and semiconductors, a line moved by 0.03 eV on average and 0.16 at most with the holes twice as far apart, at the same coverage (21 holes, in PBEsol); by 0.03 eV on average and 0.10 at most with a thicker slab (9 holes, in PBEsol); by 0.01 eV on average and 0.08 at most with a finer k-mesh (15 holes, in PBEsol); by 0.03 eV on average and 0.13 at most with a cutoff of 600 eV and exact projectors (9 holes, in r²SCAN). Between our thin slabs of one compound, the distance of the substrate's own lines from each other varies by up to about 0.4 eV (0.7 in SrTiO₃). No shift of a surface species from a free molecule was checked against measurements, and such a one also has the error of the face's vacuum level. The lines are for this coverage, and include the field of the species in the other cells. In three PBEsol tests outside metals, a quarter of the coverage moved a line by 0.14 to 0.37 eV, or 14 to 27% of the species' change to the vacuum level. A line also depends on its structure: bonds 0.02 Å shorter moved one molecule's Hf 4f by 0.22 eV.", "substrate": {"about": "Its own lines are of a hole on one atom near the clean slab's middle, which is only 5 Å under its outermost atoms, moved by their initial-state shifts to the mean of that element's atoms there.", "binding_energy_eV": {"Zr 3d5/2": {"r²SCAN": 186.62, "HSE06": 186.68, "PBEsol": 186.25}, "O 1s": {"r²SCAN": 535.02, "HSE06": 535.05, "PBEsol": 535.13}}, "standard_deviation_of_those_atoms'_levels_in_r²SCAN_eV": {"Zr": 0.03, "O": 0.14}, "electronic_permittivity_in_the_slab's_middle_in_r²SCAN": 4.6, "change_of_the_vacuum_level_from_the_clean_face's_in_r²SCAN_eV": -0.15}, "lines": [{"line": "Si 2p3/2", "atom": "Si1", "which_is": "Si in C3H9Si, bonded to 3 C, and to O of the surface", "atoms_like_it_with_itself": 1, "bond_lengths_ang": {"C": [1.87, 1.87, 1.87], "surface O": [1.66]}, "height_over_the_clean_face's_outermost_heavy_atom_ang": 1.6, "binding_energy_eV": {"r²SCAN": 105.5, "HSE06": 105.55, "PBEsol": 105.43}, "shifts": [{"from": "free SiMe3(NMe2)'s Si bonded to N and 3 C", "eV": {"r²SCAN": -0.36, "HSE06": -0.33, "PBEsol": -0.43}, "initial-state_part_in_r²SCAN_eV": 0.61, "final-state_part_in_r²SCAN_eV": -0.97}], "in_r²SCAN": {"bader_charge_without_and_with_the_hole_e": [2.91, 2.27], "species'_gain_of_bader_electrons_with_the_hole": 0.24, "correction_for_the_hole's_images_already_included_eV": 3.44}}, {"line": "C 1s", "atom": "C2", "which_is": "C in C3H9Si, bonded to 3 H and Si", "atoms_like_it_with_itself": 3, "bond_lengths_ang": {"H": [1.09, 1.09, 1.09], "Si": [1.87]}, "height_over_the_clean_face's_outermost_heavy_atom_ang": 2.3, "binding_energy_eV": {"r²SCAN": 288.93, "HSE06": 288.98, "PBEsol": 288.93}, "shifts": [{"from": "free SiMe3(NMe2)'s C bonded to 3 H and Si", "eV": {"r²SCAN": -0.75, "HSE06": -0.72, "PBEsol": -0.81}, "initial-state_part_in_r²SCAN_eV": 0.26, "final-state_part_in_r²SCAN_eV": -1.01}], "in_r²SCAN": {"bader_charge_without_and_with_the_hole_e": [-0.71, -1.41], "species'_gain_of_bader_electrons_with_the_hole": 0.1, "range_of_the_like_atoms'_initial-state_shifts_from_this_one_eV": [-0.01, 0.06], "correction_for_the_hole's_images_already_included_eV": 3.54}}, {"line": "O 1s", "atom": "O3", "which_is": "surface O bonded to 2 Zr, and to Si of the species", "atoms_like_it_with_itself": 1, "bond_lengths_ang": {"Zr": [2.16, 2.21], "species Si": [1.66]}, "height_over_the_clean_face's_outermost_heavy_atom_ang": 0.0, "binding_energy_eV": {"r²SCAN": 535.5, "HSE06": 535.51, "PBEsol": 535.58}, "shifts": [{"from": "the substrate's own line", "eV": {"r²SCAN": 0.48, "HSE06": 0.47, "PBEsol": 0.45}, "initial-state_part_in_r²SCAN_eV": -0.22, "final-state_part_in_r²SCAN_eV": 0.7}], "in_r²SCAN": {"bader_charge_without_and_with_the_hole_e": [-1.5, -0.9], "correction_for_the_hole's_images_already_included_eV": 3.18}}], "agreement_of_the_functionals": {"shifts_whose_sign_they_agree_on": 3, "shifts_whose_sign_they_disagree_on": 0, "their_mean_span": "0.07 eV, or 13% of the shifts' mean size"}, "clean_face's_top_atoms'_binding_energies_in_r²SCAN_eV": ["O bonded to H and 2 Zr, 0.0 Å deep: 536.23", "O bonded to 2 Zr, 0.3 Å deep: 534.55", "O bonded to 3 Zr, 1.8 Å deep: 534.93", "O bonded to 4 Zr, 2.6 Å deep: 535.42", "O bonded to H and 2 Zr, 0.7 Å deep: 536.41"], "structure": {"about": "In Å, with z along the outward normal. The atoms with lines are numbered, and the rest of the species and the slab's nearest atoms follow.", "cell_ang": [[10.255, 0.0, 0.0], [0.0, 10.464, 0.0], [0.0, 0.0, 25.0]], "atoms": ["Si1 0.00 0.00 0.00", "C2 0.79 1.53 0.73", "O3 -0.29 0.32 -1.60", "C 1.16 -1.45 0.24", "H 2.02 -1.42 -0.43", "H 1.57 -1.44 1.26", "H 0.64 -2.40 0.12", "H 0.92 1.42 1.81", "H 0.18 2.42 0.55", "H 1.79 1.71 0.32", "C -1.63 -0.33 0.85", "H -2.30 0.53 0.75", "H -1.48 -0.52 1.92", "H -2.12 -1.20 0.42", "Zr 0.48 1.93 -2.80", "Zr -1.61 -0.73 -3.04", "H -2.17 1.58 -1.85", "H 2.97 1.58 -1.84", "O -0.11 0.48 -4.15", "O -0.97 -2.26 -1.90", "O -2.81 0.93 -2.22", "O -0.88 3.01 -1.87", "O 2.35 0.96 -2.29", "O 4.27 -2.19 -1.86", "H 2.92 -3.74 -1.72", "O 1.74 -1.74 -3.32", "Zr 0.47 -3.28 -2.78", "H 0.23 -5.51 -1.15", "Zr 3.52 -0.73 -3.04", "O -0.35 -4.86 -1.56", "H 5.31 -0.27 -1.11", "H -2.19 -3.67 -1.83", "O 2.31 -4.31 -2.22", "O 4.77 0.38 -1.57", "O 4.25 3.03 -1.86"]}, "run_times": ["the ground state of a slab in VASP, in PBEsol and then r²SCAN and then HSE06, with its answer to a field (132 atoms): 2,257 s on 16 vCPUs (AMD EPYC).", "a core hole of a slab in VASP, in PBEsol and then r²SCAN and then HSE06, 3 runs (132 atoms): 915 to 1,561 s each on 16 vCPUs (AMD EPYC)."]}